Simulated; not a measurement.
{"step": "Ru(CH3NC(CH3)NCH2)(Me-amd)(CO)2* → Ru(Me-amd)(CO)2* + CH3NC(CH3)NCH2*", "abbreviations": {"Me-amd": "N,N'-dimethylacetamidinate, C4H9N2"}, "face": "RuAl(100)", "about": "Part of a network of reactions for the thermal atomic layer deposition of RuAl on itself. The slab was cut from the crystal at rev-vdW-DF2's lattice (a = 2.993 Å), and is 8.8 Å thick, with its lowest 57% of atoms held and Al outermost. In rev-vdW-DF2 it had the lowest surface energy of 8 endings of 5 low-index faces that aren't polar, each in its smallest cell, at chemical potentials midway between those of the film's equilibria with its two neighbouring solids. In rev-vdW-DF2's tests of this slab with Cl, CO and an adatom, a finer k-mesh than the energies' moved an energy of adsorption by up to 0.02 eV (0.9%), a wider cell (where the site was the same) by 0.02 eV (0.9%), and more held layers by 0.02 eV (1.2%), where the percentages are of those energies' mean size.", "method": "Plane-wave PAW DFT in our DFT code. rev-vdW-DF2 made the structures and vibrations, from starts that learned potentials proposed, and r²SCAN+rVV10, optB88-vdW and RPBE are single points on those structures. optB88-vdW is close kin to rev-vdW-DF2, so their agreement shows little, and RPBE has no dispersion, so it binds large fragments too weakly. A star marks what is adsorbed. Each fragment is alone in its cell on a clean face, where a film that grows is crowded and rough. Energies are electronic, with no zero-point energy unless they say so. The slab is Al72Ru54, with its lowest 72 atoms held, in a cell of 1.61 nm² by 27.5 Å, with a dipole correction. Its k-mesh is 2×2 shifted for structures and 3×3 for energies, which are extrapolated from a Gaussian smearing of 0.2 eV. Each energy had a search for lower electronic states. rev-vdW-DF2's also tested for a magnet, and the other methods have spin only where it found one. Wavenumbers are with the slab held still, so by the reduced mass the stretch of a bond to one of its atoms is too low, by up to about half where that atom is much the lighter. Reactants and products are each at their lowest found, and apart, from runs that aren't among those timed here. Atoms count as bonded within 1.22 times the sum of their covalent radii plus 0.1 Å, and hollows of different stacking aren't told apart.", "search": "The learned potential PET-MAD began 32 scans, and refined the lowest, which it also tried at 24 other places. Another learned potential climbed from 32 copies of the lowest tops. DFT tried 4 of the lowest paths, and a lower one may exist. Moves between sites and conformers are taken to be faster than the step. One calculator jumped between all these structures, which is the likely cause of any warning on its trajectory's energy.", "known_errors": ["Against 15 barriers of small molecules on Ru, Rh, Ir and NiAl, derived from measurements (three are those of functionals that match molecular beams, one of them RPBE), the mean absolute error was 0.41 eV (46% of the mean size) in rev-vdW-DF2, 0.50 (55%) in r²SCAN+rVV10, 0.35 (39%) in optB88-vdW and 0.16 (18%) in RPBE. On average rev-vdW-DF2 put the 7 from the gas 0.56 eV (77%) too low, the 5 splittings on the surface 0.29 eV (31%) too low and the 3 recombinations 0.28 eV (22%) too high. In rev-vdW-DF2, 29 differences between them of over 0.2 eV (0.87 on average) were 58% off, and 86% had the right sign. So rev-vdW-DF2 missed our pass mark (0.2 eV and 25%, with differences under 50% off and 85% right in sign). RPBE met it. Trends between faces are barely tested. No measured case had a halogen, a precursor or a large ligand, or was on Mo or a silicide.", "In all 26 whole reactions that were checked against tabulated enthalpies (of metal halides, carbonyls and RuO₄), all four methods put the way from the gaseous precursor to the film too far uphill, by a mean 1.6 to 1.9 eV a molecule (47% to 57% of the mean size). Their spread doesn't show this error, and how it's shared among the steps is unknown.", "A random 162 steps were searched again on PET-MAD alone, about three times as hard and from another seed. In rev-vdW-DF2 its top was over 0.1 eV lower (about 14% of a typical barrier) in 24, and that much higher in 11. Only 10 of the lower ones were converged saddles that lead to the products, and those were at most 0.5 eV lower.", "As a test of the program alone, VASP made r²SCAN+rVV10 single points on the same structures for 1099 steps of smaller fragments without spin. Its barriers differed from our DFT code's by a mean 0.004 eV (0.6% of their mean size), and by at most 0.03."], "outcome": "The top is a saddle that was converged on DFT's forces, with a negative curvature along its mode. DFT relaxations from its two sides gave the structures before and after it. Those could stop at 0.05 eV/Å, so either may be a shelf and no true minimum.", "top_above_the_reactants_eV": {"rev-vdW-DF2": 0.13, "r²SCAN+rVV10": 0.21, "optB88-vdW": 0.12, "RPBE": 0.02, "range": "0.19 eV, 158% of their mean size (0.09 eV without RPBE)"}, "reaction_energy_eV": {"rev-vdW-DF2": -1.32, "r²SCAN+rVV10": -1.38, "optB88-vdW": -1.19, "RPBE": -1.45, "range": "0.26 eV, 19% of their mean size (0.19 eV without RPBE)", "signs": "agree"}, "rates": {"about": "By transition-state theory, at kT/h over the highest in free energy of the top and the two sides, with no tunnelling, diffusion or count of equivalent paths. Where two fragments meet, a constant is per site, and is to be multiplied by both coverages. The adsorbate's atoms vibrate harmonically on a rigid slab, with imaginary modes and those under 50 cm⁻¹ raised to that, which understates the entropy of what is loosely bound.", "°C": [200, 300, 400], "forward": {"rev-vdW-DF2_zero_point_change_to_the_top_eV": -0.04, "rev-vdW-DF2_prefactor_over_the_top_at_300_°C_per_s": "9.2e+12", "log10_rate_constant_per_s": {"rev-vdW-DF2": [11.9, 12.1, 12.3], "r²SCAN+rVV10": [11.1, 11.4, 11.7], "optB88-vdW": [12.0, 12.2, 12.3], "RPBE": [13.0, 13.1, 13.1], "range": [1.9, 1.7, 1.4], "range_without_RPBE": [0.9, 0.8, 0.6]}}, "backward": {"rev-vdW-DF2_zero_point_change_to_the_top_eV": -0.02, "rev-vdW-DF2_prefactor_over_the_top_at_300_°C_per_s": "1.3e+13", "log10_rate_constant_per_s": {"rev-vdW-DF2": [-2.1, 0.6, 2.5], "r²SCAN+rVV10": [-3.6, -0.7, 1.4], "optB88-vdW": [-0.7, 1.7, 3.5], "RPBE": [-2.4, 0.4, 2.4], "range": [2.9, 2.4, 2.1], "range_without_RPBE": [2.9, 2.4, 2.1]}}}, "in_rev-vdW-DF2": {"apart": {"Ru(CH3NC(CH3)NCH2)(Me-amd)(CO)2*": "Ru to 2 Al; C to 1 Al (×2); N to 1 Al (×4)", "Ru(Me-amd)(CO)2*": "Ru to 4 Al and 1 Ru; N to 1 Al (×2); C to 4 Al and 1 Ru; O to 2 Al", "CH3NC(CH3)NCH2*": "C to 1 Al; N to 1 Al (×2)"}, "along_the_path": {"before": {"eV_against_the_top_on_the_structures_mesh": -0.11, "parting_Ru1–N5_Å": 2.28, "bonded": "Ru to 2 Al; C to 1 Al (×2); N to 1 Al (×4)"}, "top": {"eV_against_the_top_on_the_structures_mesh": 0.0, "parting_Ru1–N5_Å": 2.76, "bonded": "Ru to 3 Al; C to 1 Al (×2); N to 1 Al (×4)"}, "after": {"eV_against_the_top_on_the_structures_mesh": -0.73, "parting_Ru1–N5_Å": 3.52, "bonded": "Ru to 3 Al; C to 1 Al; N to 1 Al (×4)"}}, "at_the_top": {"bonds_to_the_slab_Å": {"Ru1–Al(s)": [2.71, 2.94, 3.14], "C2–Al(s)": [2.06], "N5–Al(s)": [1.96], "N11–Al(s)": [1.98], "N20–Al(s)": [2.0], "N26–Al(s)": [1.94], "C33–Al(s)": [2.18]}, "own_bonds_Å": {"C2–N5": 1.5, "N5–C6": 1.36, "C6–C7": 1.51, "C6–N11": 1.34, "N11–C12": 1.46, "Ru1–N20": 2.18, "C16–N20": 1.48, "Ru1–C21": 2.29, "N20–C21": 1.41, "C21–C22": 1.51, "C21–N26": 1.38, "N26–C27": 1.46, "Ru1–C31": 1.87, "C31–O32": 1.17, "Ru1–C33": 1.89, "C33–O34": 1.19}, "bader_charge_e": -3.36, "bader_charges_e": {"Ru1": 0.42, "C2": -0.32, "N5": -1.31, "C6": 0.97, "C7": 0.01, "N11": -1.34, "C12": 0.32, "C16": 0.31, "N20": -1.25, "C21": 0.72, "C22": 0.03, "N26": -1.32, "C27": 0.33, "C31": 0.84, "O32": -1.14, "C33": 0.41, "O34": -1.14}, "work_function_eV": {"clean": 3.39, "with_it": 3.51}, "largest_move_of_a_slab_atom_Å": 0.22, "wavenumbers_cm-1": "86i 40 52 57 75 82 91 104 110 115 121 155 165 172 175 176 201 214 218 226 242 246 258 270 284 286 324 339 354 372 385 393 439 462 471 485 492 498 533 537 540 557 587 600 664 769 820 898 943 984 1000 1002 1015 1073 1076 1080 1080 1092 1103 1113 1120 1135 1155 1276 1296 1331 1345 1360 1370 1390 1395 1397 1407 1416 1419 1421 1427 1433 1439 1442 1447 1468 1470 1726 1900 2868 2903 2906 2916 2918 2931 2933 2948 2955 2971 2972 2981 2984 3004 3047 3080 3093", "structure_Å": "Ru1 0.00 0.00 2.26; C2 -1.09 3.36 2.12; H3 -1.02 4.22 2.81; H4 -1.81 2.64 2.55; N5 0.26 2.73 1.94; C6 1.25 3.29 2.69; C7 1.01 3.56 4.16; H8 1.78 3.06 4.76; H9 0.04 3.19 4.47; H10 1.08 4.64 4.39; N11 2.40 3.65 2.13; C12 3.50 4.07 3.00; H13 4.39 4.24 2.38; H14 3.27 5.00 3.54; H15 3.75 3.30 3.75; C16 0.06 -2.99 2.97; H17 -0.81 -3.31 2.38; H18 -0.32 -2.55 3.90; H19 0.68 -3.88 3.19; N20 0.82 -2.02 2.15; C21 1.82 -1.27 2.80; C22 2.18 -1.65 4.22; H23 1.34 -2.05 4.79; H24 2.57 -0.79 4.78; H25 2.97 -2.42 4.19; N26 2.77 -0.60 2.06; C27 3.74 0.16 2.85; H28 4.36 -0.47 3.50; H29 4.42 0.68 2.16; H30 3.24 0.93 3.48; C31 -0.04 0.36 4.09; O32 -0.11 0.57 5.24; C33 -1.87 -0.30 2.28; O34 -2.81 -0.64 2.92; Al(s) 0.50 1.98 0.14; Al(s) -1.64 -0.15 0.11; Al(s) 0.58 -2.29 0.19; Al(s) -1.58 3.95 0.21; Al(s) 2.58 3.93 0.18; Al(s) 2.65 -0.24 0.17"}}, "notes": ["Whatever has over nine atoms other than H is in a wider cell than the rest. Each energy is taken against its own cell's clean slab."], "run_times": ["a search for a fragment's poses with the learned potential PET-MAD (160 atoms): 1,530 s on 16 vCPUs (AMD EPYC).", "a search for a step's saddles with the learned potential PET-MAD (160 atoms): 2,564 s on 16 vCPUs (Intel Xeon).", "rev-vdW-DF2 search for a saddle and its ends in our DFT code, with the learned potential PET-MAD choosing the steps, 2 runs (160 atoms): 1,500 to 7,777 s each on 16 vCPUs (AMD EPYC, Intel Xeon).", "rev-vdW-DF2 relaxation of a slab in our DFT code (126 atoms): 84 s on 16 vCPUs (AMD EPYC).", "rev-vdW-DF2 single point on a slab in our DFT code, with a search for lower electronic states, 2 runs (126 atoms): 52 to 442 s each on 16 vCPUs (AMD EPYC).", "r²SCAN+rVV10 single point on a slab in our DFT code, with a search for lower electronic states, 2 runs (126 to 160 atoms): 325 to 737 s each on 16 vCPUs (AMD EPYC, Intel Xeon).", "optB88-vdW single point on a slab in our DFT code, with a search for lower electronic states, 2 runs (126 to 160 atoms): 91 to 100 s each on 16 vCPUs (AMD EPYC).", "RPBE single point on a slab in our DFT code, with a search for lower electronic states, 2 runs (126 to 160 atoms): 63 to 73 s each on 16 vCPUs (AMD EPYC).", "searches for saddles and their ends with a learned potential, and not DFT (160 atoms): 48 s on one shared H100.", "rev-vdW-DF2 single point on a slab in our DFT code, with a search for lower electronic states (160 atoms): 843 s on 32 vCPUs (Intel Xeon).", "rev-vdW-DF2 force constants of an adsorbate by finite differences in our DFT code, 5 runs (160 atoms): 1,962 to 3,864 s each on 16 vCPUs (AMD EPYC, Intel Xeon).", "a run of our DFT code that needed more memory (160 atoms): 386 s on 16 vCPUs (Intel Xeon).", "rev-vdW-DF2 force constants of an adsorbate by finite differences in our DFT code (160 atoms): 940 s on 32 vCPUs (AMD EPYC)."]}